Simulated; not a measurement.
{"formula": "RhVO4", "space_group": "Cmcm", "property": "orbital make-up of the electronic states", "method": {"name": "r²SCAN, with Löwdin's projections of the states", "program": "our DFT code", "known_error": "In our tests on 61 crystals, our DFT code and VASP agreed within 0.05 eV on a centre and 1 point on a share nine times in ten, but another choice of orbitals often changes a share by 10 to 60% of itself, and typically moves a centre by 0.1 eV, or by 0.3 for an early metal's d and 0.7 for a metal's p."}, "notes": ["Our DFT code projects the states on free atoms' orbitals, made orthogonal by Löwdin's method, and our own script averages over energy, so counts and shares are approximate.", "A shell's centre is the mean energy of the middle 80% of its filled states, over all its element's atoms, and its marks are the means around their 10% and 90% points. Its count includes its share of the bonds, so a formally empty shell has one too.", "What a shell has below the lowest energy that is counted, as in the 2s bands of N, O and F, is left out, so its count can be short.", "Energies are from the valence-band top, and states are counted down to −12 eV. A shell may have gaps between its marks, so its centre is a mean and needn't be a level. Weight in a distant band can pull a mark far out, and the centre too.", "The shares of the highest filled and the lowest empty state are means over any states that are degenerate with them. Those within 0.3 eV can differ, since a flatter band nearby can outweigh that state.", "The rest of the states lies in shells that aren't named, such as most elements' outer s, or in no orbital, as between the atoms. Most metals' empty p shells aren't projected on, so their neighbours' counts and shares take in part of that weight."], "caution": "The crystal's structure or ground state is in some doubt; see the notes after the results.", "structure": {"cell": {"a": 5.555, "b": 8.363, "c": 6.203}, "sites": [["Rh", "4a", 0, 0, 0], ["V", "4c", 0, 0.3536, 0.25], ["O", "8f", 0, 0.2356, 0.0357], ["O", "8g", 0.2344, 0.9778, 0.25]], "relaxed_in": "r²SCAN", "starting_structure": "a calculated one from the Open Quantum Materials Database"}, "values": {"filled_shells": {"Rh 4d": {"electrons_per_atom": 7.2, "centre_eV": -2.78, "lower_mark_eV": -6.5, "upper_mark_eV": -0.6}, "V 3d": {"electrons_per_atom": 3.0, "centre_eV": -4.66, "lower_mark_eV": -6.6, "upper_mark_eV": -1.4}, "O 2p": {"electrons_per_atom": 4.8, "centre_eV": -4.44, "lower_mark_eV": -6.5, "upper_mark_eV": -2.1}}, "shares_within_0.3_eV_of_the_valence_band_top_percent": {"Rh 4d": 57, "O 2p": 37, "V 3d": 3, "the rest": 2}, "shares_within_0.3_eV_of_the_conduction_band_bottom_percent": {"V 3d": 44, "Rh 4d": 36, "O 2p": 9, "the rest": 11}, "shares_of_the_highest_filled_state_percent": {"Rh 4d": 57, "O 2p": 40, "V 3d": 1, "the rest": 3}, "shares_of_the_lowest_empty_state_percent": {"V 3d": 48, "Rh 4d": 37, "O 2p": 5, "the rest": 11}}, "ground_state": {"method": "r²SCAN", "program": "our DFT code", "energy_above_hull_meV_per_atom": 0, "magnetic_order": "none"}, "notes_on_the_results": {"notes": ["The remaining notes are on the crystal's structure and ground state.", "In our tests on compounds of Rh, Ir, Pd, Pt or Au with oxygen or a halogen, so narrow a gap in r²SCAN was typically 45 to 65% narrower than HSE06's, which may itself be too wide."]}, "run_times": {"this_property": ["Our DFT code, r²SCAN single point with density of states (12 atoms, 245 k-points, 1,296-point k-mesh for the density of states): 13 s on 16 vCPUs (AMD EPYC)."]}}